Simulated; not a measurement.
{"formula": "Zr2IrIn", "space_group": "P4/mmm", "property": "Bader charges", "method": {"name": "r²SCAN, with Bader's analysis of the density", "program": "our DFT code", "known_error": "In our tests on over 100 crystals, our DFT code's and VASP's mean charges of an element differed by 0.01 e in the median, and by about 0.3 e at most, in perchlorates, where our DFT code's match a calculation with all the electrons."}, "notes": ["A Bader charge is not an oxidation state: in a salt it's usually smaller, and in an alloy it also counts how the atoms share the space.", "Our own script averages the atoms' charges, and gives any maximum of the density on a bond between two like atoms of a non-metal or metalloid to those atoms.", "Electrons between the atoms, as in an electride, count as an atom's unless the density has a maximum there.", "The values leave out spin–orbit coupling."], "caution": "The crystal's structure or ground state is in some doubt; see the notes after the results.", "values": {"mean_charges_e": {"Zr": 1.32, "Ir": -1.78, "In": -0.86}, "mean_basin_volumes_Å3": {"Zr": 15.2, "Ir": 23.1, "In": 26.0}}, "structure": {"cell": {"a": 3.073, "c": 8.418}, "sites": [["Zr", "2g", 0, 0, 0.2171], ["Ir", "1c", 0.5, 0.5, 0], ["In", "1d", 0.5, 0.5, 0.5]], "relaxed_in": "r²SCAN", "starting_structure": "a calculated one from the Alexandria database"}, "ground_state": {"method": "r²SCAN", "program": "our DFT code", "energy_above_hull_meV_per_atom": 85, "magnetic_order": "antiferromagnetic"}, "notes_on_the_results": {"notes": ["The remaining notes are on the crystal's structure and ground state.", "DFT often gives a metal weak moments that the real one lacks, so this one's may not be real."]}, "run_times": {"this_property": ["Our DFT code, r²SCAN single point with Bader charges (8 atoms, 1,350 k-points, spin-polarised): 2.0 min on 16 vCPUs (Intel Xeon)."]}}